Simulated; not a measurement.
{"formula": "RbCoAlCl6", "space_group": "C2", "property": "refractive index and optical absorption", "method": {"name": "r²SCAN+U+rVV10 by independent particles, moved to HSE06's gap, without excitons, local fields, phonons or spin–orbit coupling", "program": "dft", "known_error": "We have no test on magnets, and in our tests on 54 other crystals with direct gaps over 1.2 eV, it missed the refractive index measured below the gap by 3% on average."}, "notes": ["In a magnet one shift for all transitions is crude, and those within an ion's own shell, which colour many such crystals, are missing.", "The onsets share the error of HSE06's gap. In our tests on 44 magnetic insulators of 3d metals, HSE06 missed the measured gap, mostly an edge of absorption, by 0.7 eV on average, and was usually too wide.", "The remaining notes are on the crystal's structure and ground state.", "The crystal's structure is within 0.1 Å of space group P312.", "In our tests on five chlorides and bromides, the gap in r²SCAN with a U was up to 1.5 eV too narrow.", "r²SCAN+U+rVV10 can choose the wrong magnetic order, or give one to a crystal that really has none.", "With a U, an order of the d orbitals can distort a crystal far more than it really does."], "caution": "The crystal's structure or ground state is in some doubt; see the notes after the results.", "structure": {"cell": {"a": 6.174, "b": 10.731, "c": 7.292, "beta": 90.06}, "sites": [["Rb", "2a", 0, 0, 0], ["Co", "2b", 0, 0.667, 0.5], ["Al", "2b", 0, 0.334, 0.5], ["Cl", "4c", 0.1292, 0.4937, 0.6869], ["Cl", "4c", 0.172, 0.187, 0.6852], ["Cl", "4c", 0.1919, 0.8211, 0.6836]], "relaxed_in": "r²SCAN+U+rVV10 (U = 2.3 eV on Co)", "starting_structure": "a calculated one from the Alexandria database"}, "values": {"refractive_index_at_long_wavelengths": 1.68, "electronic_permittivity": 2.81, "refractive_index_at_589_nm": 1.7, "refractive_index_at_589_nm_by_polarisation": {"at 3° from c": 1.68, "along b": 1.7, "nearly perpendicular to the bc plane": 1.7}, "birefringence_at_long_wavelengths": 0.017, "birefringence_at_589_nm": 0.019, "abbe_number": 45, "onset_of_direct_absorption_at_1_per_μm_eV": 4.44, "onset_above_band_gap_eV": 0.08, "onset_of_direct_absorption_at_10_per_μm_eV": 5.83, "direct_absorption_at_589_nm_per_μm": 0, "efficiency_of_an_ideal_solar_cell_0.5_μm_thick_by_direct_absorption_percent": 0.0}, "ground_state": {"method": "r²SCAN+U+rVV10", "program": "dft", "energy_above_hull_meV_per_atom": 60, "magnetic_order": "antiferromagnetic", "kind_of_order_is_decided_in_this_method": false}, "notes_on_the_results": {"notes": ["Every transition is moved up by 1.08 eV, which makes the least direct gap 4.43 eV, as in HSE06. The band gap in HSE06 is 4.36 eV, and without phonons nothing is absorbed between the two.", "The transition across r²SCAN+U+rVV10's least direct gap is forbidden or nearly so: its Kane energy 2|p|²/m is under 0.01 eV. The first transition at that point whose mean Kane energy is 1 eV or more lies 2.53 eV higher.", "Some polarisation reaches 1 per μm at 4.43 eV, and at 5.10 eV all of them do, a spread of 0.67 eV. The first polarisation lies at 35° from a and the last at 47° from b, 82° apart. In between, the strongest absorption falls back to 0.21 per μm, at 4.96 eV.", "Up to 11 eV, the mean ε₂, smoothed by 0.1 eV, has peaks of 1.0 at 5.9 eV, 0.61 at 6.5 eV and 5.2 at 10.7 eV.", "The remaining notes are on the crystal's structure and ground state.", "The crystal's relaxation began in space group P312 with 9 atoms in the primitive cell, and didn't keep that symmetry.", "The magnetic order is undecided, since the lowest states are too close to rank with confidence."]}, "run_times": {"this_property": ["HSE06 single point with band energies (18 atoms, 12 k-points, bands at 6 k-points, spin-polarised): 2.6 min on 16 vCPUs (Intel Xeon).", "r²SCAN+U+rVV10 single point with independent-particle optics (18 atoms, 90 k-points, 168 bands, k·p interpolation between the k-points, spin-polarised): 5.0 min on 16 vCPUs (Intel Xeon).", "r²SCAN+U+rVV10 single point with independent-particle optics (18 atoms, 90 k-points, 1 k-point for the optics, 48 empty bands, spin-polarised): 4.9 min on 16 vCPUs (Intel Xeon).", "Together these used 3.3 vCPU-hours."]}}